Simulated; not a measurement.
{"formula": "MgRhAuIn", "space_group": "P4mm", "property": "optical response and colour of a metal", "method": {"name": "r²SCAN", "program": "dft", "known_error": "In our tests on 21 metals, its reflectance near 633 nm missed the measured one by 4 percentage points in the median, but by 19 to 28 in copper, TiN and AuAl₂, and in an earlier test by 38 in VN."}, "notes": ["The spectrum is that of independent particles, without local fields or spin–orbit coupling. The free electrons' damping isn't calculated, but taken as 0.1 eV. The transitions between bands are smeared by 0.1 eV, and their lifetimes, which would smooth peaks and dips, are left out.", "A reflectance is a flat surface's at normal incidence, and the colour is that of its mirror reflection in daylight. They and ε are means over polarisations. The film is free-standing and has that mean ε, and the sunlight is AM1.5G. The sphere is far smaller than the wavelength, and a value for a range is a mean over photon energy. The dip is the lowest clear local minimum from 390 to 750 nm, and its place is only rough.", "r²SCAN puts the filled d bands of Au too high, so any transitions from them begin too low, in a true metal by some tenths of an eV.", "The lowest plasmon is taken as the first energy at which ε₁ rises through zero with an ε₂ under 2, or under 5 if that zero is sharp. The strongest peak of energy loss can lie far higher. Over 8 eV ε₁ often grazes zero, so the plasmon can be many eV wide, and another zero could have counted. Its energy hasn't been tested against measurement."], "structure": {"cell": {"a": 3.242, "c": 6.483}, "sites": [["Mg", "1a", 0, 0, 0], ["Rh", "1b", 0.5, 0.5, 0.2333], ["Au", "1b", 0.5, 0.5, 0.7515], ["In", "1a", 0, 0, 0.4662]], "relaxed_in": "r²SCAN", "starting_structure": "a calculated one from the Alexandria database"}, "values": {"unscreened_plasma_energy_of_free_electrons_eV": 5.91, "least_unscreened_plasma_energy_over_polarisations_eV": 5.55, "polarisation_of_plasmon_and_onset": "along c", "lowest_plasmon_eV": 13.0, "interband_onset_eV": null, "reflectance_percent": {"450 nm": 42, "550 nm": 53, "633 nm": 68, "650 nm": 69}, "permittivity_at_633_nm": {"ε1": -9.9, "ε2": 11}, "dip_in_reflectance": {"wavelength_nm": 430, "reflectance_percent": 40}, "interband_ε2": {"0.5 eV": 70, "0.75 eV": 59, "1 eV": 34, "1.25 eV": 22, "1.5 eV": 18, "2 eV": 10, "3 eV": 9.7, "5 eV": 5.7}, "plasmonic_quality_−ε1/ε2_at_633_nm": 0.91, "colour_CIELAB": {"L*": 80, "a*": 4, "b*": 14, "C*": 14}, "sunlight_absorbed_by_an_opaque_piece_percent": 33, "daylight_through_a_10_nm_film_percent": 39, "width_of_hyperbolic_range_eV": 0.0, "absorption_of_a_small_sphere_in_water_um2_per_um3": {"400 to 700 nm": 25, "700 to 1350 nm": 4.1}, "mean_interband_ε2_from_800_to_2500_nm": 39}, "ground_state": {"method": "r²SCAN", "program": "dft", "energy_above_hull_meV_per_atom": 92, "magnetic_order": "none"}, "notes_on_the_results": {"notes": ["The free electrons' plasma energy is 5.91 eV (5.6 across c and 6.6 along c). The plasmon is given for light polarised along c, where the crystal conducts best. That polarisation's ε₁ first rises through zero at 2.84 eV, but with an ε₂ of 7.2 that is too damped to count as a plasmon. The lowest zero that is sharp, or has little loss, is the plasmon at 13.00 eV.", "Up to 8 eV, the mean ε₂ of the transitions between bands has a local peak of 11 at 3.5 eV. For light polarised along c, the ε₂ of the transitions between bands is already over 1 at 0.3 eV, the lowest energy that is looked at, so no onset is given. A clear window, in which it stays under 1 just above the plasmon, is looked for only where the plasmon lies under 5 eV.", "At 633 nm, depending on the polarisation, it reflects 66% across c and 72% along c, a contrast of 7 points by the unrounded values.", "Between 0.5 and 5 eV, a small sphere of it in water absorbs with its most prominent peak at 2.66 eV, where its cross-section for each volume is 33 μm² per μm³ and ε is −2.1 + 6.7i for the polarisation that absorbs most. By 5 eV that cross-section has risen further, to 77. The sphere's plasmon needs ε₁ near −3.5 and a small ε₂.", "From 3.04 eV to 3.46 eV, ε₁ is negative for one polarisation and positive for another, and that is the widest of several such stretches. But to count as hyperbolic it has to be larger in size than ε₂ in both, and no such range is 0.05 eV wide. Within that stretch it comes nearest at 3.39 eV, where ε is −0.44 + 11i across c and 0.50 + 11i along c."]}, "run_times": {"this_property": ["r²SCAN single point with independent-particle optics (4 atoms, 968 k-points, 484-point k-mesh for the optics, 57 bands, k·p interpolation between the k-points): 28 s on 4 vCPUs (AMD EPYC)."]}}